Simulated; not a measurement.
{"formula": "TiVS2", "space_group": "Pmma", "property": "band gap", "method": {"name": "HSE06, without phonons or spin–orbit coupling", "program": "dft", "known_error": "In our tests on 44 magnetic insulators of 3d metals, HSE06 missed the measured gap, mostly an edge of absorption, by 0.7 eV on average, and was usually too wide."}, "notes": ["HSE06's band edges were sought on its k-mesh, at points where the ground state's bands lie at or near their edges, and where its own levels pointed to a narrower gap. So a place that symmetry doesn't fix is usually taken from those bands, and is only rough.", "HSE06 can open a false gap in a magnetic chalcogenide, pnictide or intermetallic compound of V, Cr, Fe, Co or Ni that is really a metal, or make a real gap far too wide: in one of our tests three times the measured one.", "Coordinates of k are in the reciprocal axes of the conventional cell.", "The remaining notes are on the crystal's structure and ground state.", "Without a U, r²SCAN can turn an insulating sulfide or selenide with moments into a metal, as r²SCAN did GaV₄S₈ in our tests, though most such metals had no gap in HSE06 either.", "r²SCAN can give a metal moments that are too large, or that the real one lacks, and can choose the wrong order."], "structure": {"cell": {"a": 6.006, "b": 3.558, "c": 5.899}, "sites": [["Ti", "2a", 0, 0, 0], ["V", "2d", 0, 0.5, 0.5], ["S", "2e", 0.25, 0, 0.3431], ["S", "2f", 0.25, 0.5, 0.838]], "relaxed_in": "r²SCAN", "starting_structure": "a calculated one from the Alexandria database"}, "values": {"band_gap_eV": 0.73, "gap_type": "indirect", "valence_top_at": "zone-boundary point k = (0.5, 0.5, 0)", "conduction_bottom_at": "near k = (0.49, 0.2, 0.49)", "least_direct_gap_eV": 0.89, "least_direct_gap_at": "near k = (0.5, 0.21, 0.5)"}, "ground_state": {"method": "r²SCAN", "program": "dft", "energy_above_hull_meV_per_atom": 81, "band_gap_eV": 0.0, "magnetic_order": "antiferromagnetic"}, "notes_on_the_results": {"notes": ["The structure was relaxed as a metal's, since r²SCAN leaves it no gap.", "The remaining notes are on the crystal's structure and ground state.", "The crystal's relaxation began in space group Pmc2_1 with 8 atoms in the primitive cell, and ended within 0.03 Å of the higher symmetry of space group Pmma."]}, "run_times": {"this_property": ["HSE06 single point with band energies, 5 runs (8 atoms, 128 k-points, spin-polarised): from 54 s to 63 s (both of those: bands at 5 k-points) on 16 vCPUs (AMD EPYC), summing to 4.8 min.", "PBEsol+U single point, 2 runs (8 atoms, 36 k-points, spin-polarised): 7 to 13 s each on 4 vCPUs (AMD EPYC).", "PBEsol+U search for the lowest filling of the orbitals (8 atoms, 36 k-points, spin-polarised, light settings): 20 s on 4 vCPUs (AMD EPYC).", "Together these used 79 vCPU-minutes."]}}